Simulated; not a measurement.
{"formula": "Sr2In5Al3", "space_group": "P-4m2", "property": "optical response and colour of a metal", "method": {"name": "r²SCAN", "program": "dft", "known_error": "In our tests on 21 metals, its reflectance near 633 nm missed the measured one by 4 percentage points in the median, but by 19 to 28 in copper, TiN and AuAl₂, and in an earlier test by 38 in VN."}, "notes": ["The spectrum is that of independent particles, without local fields or spin–orbit coupling. The free electrons' damping isn't calculated, but taken as 0.1 eV. The transitions between bands are smeared by 0.1 eV, and their lifetimes, which would smooth peaks and dips, are left out.", "A reflectance is a flat surface's at normal incidence, and the colour is that of its mirror reflection in daylight. They and ε are means over polarisations. The film is free-standing and has that mean ε, and the sunlight is AM1.5G. The sphere is far smaller than the wavelength, and a value for a range is a mean over photon energy.", "The lowest plasmon is taken as the first energy at which ε₁ rises through zero with an ε₂ under 2, or under 5 if that zero is sharp. The strongest peak of energy loss can lie far higher. Over 8 eV ε₁ often grazes zero, so the plasmon can be many eV wide, and another zero could have counted. Its energy hasn't been tested against measurement."], "values": {"unscreened_plasma_energy_of_free_electrons_eV": 4.05, "least_unscreened_plasma_energy_over_polarisations_eV": 1.79, "polarisation_of_plasmon_and_onset": "across c", "lowest_plasmon_eV": 11.44, "interband_onset_eV": null, "reflectance_percent": {"450 nm": 69, "550 nm": 59, "633 nm": 61, "650 nm": 61}, "permittivity_at_633_nm": {"ε1": -2.1, "ε2": 28}, "interband_ε2": {"0.5 eV": 40, "0.75 eV": 23, "1 eV": 16, "1.25 eV": 26, "1.5 eV": 35, "2 eV": 27, "3 eV": 16, "5 eV": 3.7}, "plasmonic_quality_−ε1/ε2_at_633_nm": 0.07, "colour_CIELAB": {"L*": 82, "a*": 2, "b*": -7, "C*": 7}, "sunlight_absorbed_by_an_opaque_piece_percent": 37, "daylight_through_a_10_nm_film_percent": 15, "width_of_hyperbolic_range_eV": 0.11, "absorption_of_a_small_sphere_in_water_um2_per_um3": {"400 to 700 nm": 9.7, "700 to 1350 nm": 4.1}, "mean_interband_ε2_from_800_to_2500_nm": 25}, "structure": {"cell": {"a": 4.746, "c": 11.698}, "sites": [["Sr", "2g", 0, 0.5, 0.2627], ["In", "1a", 0, 0, 0], ["In", "1b", 0.5, 0.5, 0], ["In", "1c", 0.5, 0.5, 0.5], ["In", "2g", 0, 0.5, 0.8513], ["Al", "1d", 0, 0, 0.5], ["Al", "2g", 0, 0.5, 0.6231]], "relaxed_in": "r²SCAN", "starting_structure": "a calculated one from the Alexandria database"}, "ground_state": {"method": "r²SCAN", "program": "dft", "energy_above_hull_meV_per_atom": 46, "magnetic_order": "none"}, "notes_on_the_results": {"notes": ["The free electrons' plasma energy is 4.05 eV (4.8 across c and 1.8 along c). The plasmon is given for light polarised across c, where the crystal conducts best. That polarisation's ε₁ first rises through zero at 1.16 eV, but with an ε₂ of 22 that is too damped to count as a plasmon. The lowest zero that is sharp, or has little loss, is the plasmon at 11.44 eV.", "Up to 8 eV, the mean ε₂ of the transitions between bands has a local peak of 36 at 1.6 eV. For light polarised across c, the ε₂ of the transitions between bands is already over 1 at 0.3 eV, the lowest energy that is looked at, so no onset is given. A clear window, in which it stays under 1 just above the plasmon, is looked for only where the plasmon lies under 5 eV.", "At 633 nm, by axis, ε is −4.6 + 26i across c and 2.9 + 34i along c.", "The absorption of a small sphere of it in water has no strong, clear peak between 0.5 and 5 eV, but rises to 110 μm² per μm³ by 5 eV. The sphere's plasmon needs ε₁ near −3.5 and a small ε₂.", "From 0.81 eV to 0.92 eV the crystal is hyperbolic: ε₁ is negative for one polarisation and positive for another, and in both larger in size than ε₂. The loss matters least at 0.85 eV, where ε is −30 + 24i across c and 20 + 16i along c. Its lower end is set by the positive ε₁, and just beyond it ε is 18 + 18i along c. Its upper end is set by the negative ε₁, and just beyond it ε is −20 + 21i across c."]}, "run_times": {"this_property": ["r²SCAN single point with independent-particle optics (10 atoms, 256 k-points, 128-point k-mesh for the optics, 131 bands, k·p interpolation between the k-points): 1.8 min on 4 vCPUs (AMD EPYC)."]}}